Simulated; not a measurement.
{"formula": "TaFe2Zn", "space_group": "Fm-3m", "property": "Bader charges", "method": {"name": "r²SCAN, with Bader's analysis of the density", "program": "our DFT code", "known_error": "In our tests on over 100 crystals, our DFT code's and VASP's mean charges of an element differed by 0.01 e in the median, and by about 0.3 e at most, in perchlorates, where our DFT code's match a calculation with all the electrons."}, "notes": ["A Bader charge is not an oxidation state: in a salt it's usually smaller, and in an alloy it also counts how the atoms share the space.", "Our own script averages the atoms' charges, and gives any maximum of the density on a bond between two like atoms of a non-metal or metalloid to those atoms.", "Electrons between the atoms, as in an electride, count as an atom's unless the density has a maximum there.", "The values leave out spin–orbit coupling.", "The remaining notes are on the crystal's structure and ground state.", "r²SCAN puts the magnetic metals Cr, Fe and Co too low in energy beside many of their compounds, so one that has been made can seem unstable, most of all where that element is among its competing phases.", "r²SCAN can give a metal moments that are too large, or that the real one lacks, and can choose the wrong order."], "caution": "The crystal's structure or ground state is in some doubt; see the notes after the results.", "values": {"mean_charges_e": {"Ta": 0.76, "Fe": -0.33, "Zn": -0.1}, "mean_basin_volumes_Å3": {"Ta": 15.0, "Fe": 13.1, "Zn": 12.5}}, "structure": {"cell": {"a": 5.991}, "sites": [["Ta", "4a", 0, 0, 0], ["Fe", "8c", 0.25, 0.25, 0.25], ["Zn", "4b", 0.5, 0.5, 0.5]], "relaxed_in": "r²SCAN", "starting_structure": "a calculated one from the Alexandria database"}, "ground_state": {"method": "r²SCAN", "program": "our DFT code", "energy_above_hull_meV_per_atom": 162, "magnetic_order": "antiferromagnetic"}, "notes_on_the_results": {"notes": ["The remaining notes are on the crystal's structure and ground state.", "In its magnetic order, a distortion strains the crystal by up to 0.3%, which is averaged out in the structure that is given."]}, "run_times": {"this_property": ["Our DFT code, r²SCAN single point with Bader charges (8 atoms, 810 k-points, spin-polarised): 2.1 min on 4 vCPUs (Intel Xeon)."]}}